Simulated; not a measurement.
{"formula": "Cu2MgSiSeS3", "space_group": "Cm", "property": "point defect", "of": {"defect": "F on S's site", "site": ["S", "2a", 0.8867, 0, 0.7336]}, "method": {"name": "r²SCAN supercell at one k-point, searched from several starting structures in PBEsol, corrected for its size, and set against HSE06's band edges", "program": "VASP 6.6.1, with our DFT code for the band edges and the permittivity, and pydefect 0.10.1 for the correction"}, "notes": ["Charges from +1 to −1 were calculated, in a supercell of 48 atoms whose images lie 10.1 Å apart. There, at one mean-value k-point, away from Γ, VASP relaxed twelve defect structures with PBEsol, and then, with r²SCAN, the best at each charge that the defect held. A relaxation stops, often at its first step in the second functional, once it is predicted to gain under 4 meV more in the first or 8 meV in the second, and that gain is counted. One that runs out of steps may have up to 50 meV left. The size correction (after Kumagai and Oba) uses a static permittivity of 8.4 to 8.6 by axis. Of two sites it is on the one that is lowest at a charge of +1, by 0.08 eV in PBEsol. Its other charges were started only there, and on another site its levels may differ.", "F₂ is taken as no richer than at 1000 K and 1 bar, and all else is at 0 K.", "The remaining notes are on the crystal's structure and ground state.", "r²SCAN puts Cu's and Ag's filled d levels too high, so such a compound's gap is typically 0.6 to 1.1 eV too narrow, and can close."], "caution": "Some of these results are doubtful; see the notes after them.", "structure": {"cell": {"a": 7.73, "b": 7.718, "c": 6.441, "beta": 126.28}, "sites": [["Cu", "4b", 0, 0.236, 0], ["Mg", "2a", 0.4921, 0, 0.4727], ["Si", "2a", 0.9837, 0, 0.4826], ["Se", "2a", 0.3494, 0, 0.746], ["S", "2a", 0.8867, 0, 0.7336], ["S", "4b", 0.3639, 0.2769, 0.234]], "relaxed_in": "r²SCAN", "starting_structure": "a calculated one from the Open Quantum Materials Database"}, "values": {"host_band_gap_eV": 2.69, "stable_charges": [1, -1], "transition_levels": [{"charges": "+1/-1", "above_valence_band_eV": 1.6, "below_conduction_band_eV": 1.09}], "formation_energy_with_fermi_level_at_valence_band_top_eV": {"+1": 0.89, "-1": 4.08}, "formation_energy_with_fermi_level_in_mid_gap_eV": 2.23, "growth_for_these_energies": {"favours_the_defect": "most", "chemical_potentials_from_elements_at_0_K_eV": {"F": -4.5, "S": -0.87}, "in_equilibrium_with": ["the phases into which the crystal would decompose, in its place", "elemental Cu", "solid Cu₃SiS₄ from Alexandria", "solid Mg₂SiS₄ from the Materials Project", "solid MgF₂ from the Materials Project", "solid Cu₅Si₂S₇ (structure by analogy)"]}}, "ground_state": {"method": "r²SCAN", "program": "our DFT code", "energy_above_hull_meV_per_atom": 15, "magnetic_order": "none"}, "notes_on_the_results": {"notes": ["Aligned by the mean electrostatic potential, HSE06's valence-band top lies 0.72 eV below r²SCAN's, and its conduction-band bottom 0.07 eV above r²SCAN's, whose gap is 1.90 eV with the supercell's settings. Unless it is said below, a deep level stays put while those edges move, so its depth changes by that edge's shift.", "The level (+1/−1) takes more than one electron at once (negative U), and there the charge 0 lies 0.45 eV higher with its electron self-trapped (and its self-interaction taken out).", "At a charge of +1, it has 1 Si at 1.71 Å and 1 Mg at 2.06 Å, where S had 1 Si at 2.15 Å, 2 Cu at 2.29 Å and 1 Mg at 2.46 Å (of which 2 Cu are now 3.51 to 3.53 Å away), and lies 0.9 Å off the site. At a charge of −1, it has 1 Mg at 1.88 Å and 2 Cu at 2.25 Å, where S had 1 Si at 2.15 Å, 2 Cu at 2.29 Å and 1 Mg at 2.46 Å (of which 1 Si is now 3.05 Å away), and lies 1.0 Å off the site, and one Mg atom has moved 0.7 Å towards the defect's site.", "These energies put the crystal 15 meV per atom above its competing phases of other formulas, which is within the functional's error, so it is taken as level with them, which narrows the chemical potentials' range or fixes them.", "The following capture's numbers are only for information, and aren't settled, since one of its two states is never stable. At a charge of 0 the defect can capture a hole from the valence-band top, which frees 2.04 eV. The atoms then move, by 5.4 amu^½ Å in mass-weighted distance, and give 1.10 eV to phonons, so the emission peaks at 0.95 eV. Of that relaxation, 0.03 eV is the correction for the cell's size, mostly for the ions' polarisation beyond it. The motion and its forces are only those within the cell. By the forces that set off that motion, the phonons' mean energy is 29 meV, and so the Huang–Rhys factor is 38. That makes the band 0.42 eV wide at half its height in the cold, and 0.59 eV at 300 K. The two states' parabolas cross 0.21 eV up, which is the classical barrier to capture without light. Any error in HSE06's gap passes into these energies. This capture is at the level (+1/0), 2.04 eV above the valence-band top and 0.64 eV below the conduction-band bottom. That isn't among the levels above, since the state at a charge of 0 misses being stable by 0.45 eV where it comes nearest. In that state the electron traps itself. 27% of its orbital is on one Si, with 20% on one Se and 9% on one F nearby. The Si's bond to F, of 1.71 Å, lengthens by 0.17 Å, its 2 bonds to S, of 2.11 Å, lengthen by 0.09 Å, and its bond to Se, of 2.26 Å, lengthens by 0.15 Å. The Si moves 0.32 Å relative to those neighbours.", "With the Fermi level at the valence-band top, the formation energy is 2.93 eV at a charge of 0. By these runs that charge is never stable.", "Only the nearest neighbours are listed, so longer bonds may be left out. HSE06 often makes so wide a gap too narrow, by a few tenths of an eV or, in the widest, by over 2 eV, so levels may lie further from one edge or both than is given, and one just inside the true gap may be missed. The edges' error also passes into the formation energies of charged states, and of those with a shallow or localised carrier."], "on_the_method": {"known_error": "Twenty donors' levels were 0.15 eV from measured ones on average, but the seven deeper than 0.1 eV were 0.4 off and the worst 1.4; formation energies were 0.5 eV off for Schottky and Frenkel pairs, nearly all in halides, and a like calculation of neutral oxygen vacancies was 0.8 eV off."}}, "run_times": {"this_property": ["Our DFT code, r²SCAN single point (8 atoms, 60 k-points): 10 s on 4 vCPUs (AMD EPYC).", "Our DFT code, HSE06 single point with band energies (8 atoms, 60 k-points, bands at 3 k-points): 53 s on 16 vCPUs (AMD EPYC).", "Our DFT code, r²SCAN single point with band energies (8 atoms, 128 k-points, bands at 4 k-points): 16 s on 4 vCPUs (AMD EPYC).", "Our DFT code, r²SCAN DFPT Γ-point phonons, permittivity and Born charges with their ground state (8 atoms, 100 k-points, further k-points of its own for the field's response): 38 s on 16 vCPUs (AMD EPYC).", "pydefect, finite-size charge corrections, 14 runs: 2 to 3 s each on 4 vCPUs (AMD EPYC), summing to 32 s.", "Its runs, timed or not, include those on the perfect crystal, and any on an element, but not those behind its hull of competing phases."]}}